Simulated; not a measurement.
{"formula": "LuVO4", "space_group": "I4_1/amd", "property": "the electronic and static permittivities, Born charges and optical vibrations at Γ", "method": {"name": "the dielectric response, starting from the crystal as relaxed in BLYP", "program": "our DFT code", "run_in": "BLYP", "as_run": ["Our DFT code calculated the response to a field and the vibrations at Γ by perturbation theory in BLYP, for the relaxed crystal."], "by_quantity": ["birefringence: BLYP, of the electrons alone, at long wavelengths; in size", "refractive index: BLYP, of the electrons alone, at long wavelengths"], "in_general": "Perturbation theory gives the electronic permittivity and, except in most magnets, the Born charges. Where it can't take the ground state's functional, another stands in. Harmonic vibrations give the ions' part. Against measurements, r²SCAN's electronic permittivity was typically 5% off (HSE06's 2%), at worst 31% high or 66% low, and the top frequency 3%. Across 120 crystals, r²SCAN's static permittivity was typically 4% off below 20, and 21% above. Our DFT code gives the electrons' response and force constants. A repeat uses VASP. Our own scripts take slopes where runs give only forces or Berry phases, impose symmetry and sum rules, find the modes, and apply Gonze and Lee's formulas."}, "notes": ["Our DFT code calculated the response to a field and the vibrations at Γ by perturbation theory in BLYP, for the relaxed crystal."], "values": {"electronic_permittivity": 4.29, "static_permittivity": 13.5, "refractive_index": 2.072, "birefringence": 0.196, "lowest_optical_vibration_at_Γ_in_cm⁻¹": 96, "highest_vibration_at_Γ_without_the_longitudinal_shift_in_cm⁻¹": 864, "highest_vibration_at_Γ_with_the_longitudinal_shift_in_cm⁻¹": 911}, "structure": {"origin_choice": 2, "cell": {"a": 7.148, "c": 6.323}, "sites": [["Lu", "4a", 0, 0.75, 0.125], ["V", "4b", 0, 0.25, 0.375], ["O", "16h", 0, 0.0638, 0.2005]], "relaxed_in": "BLYP", "starting_structure": "a measured one from the Crystallography Open Database"}, "notes_on_the_results": {"notes": ["Electronic permittivity ε∞, with the ions held: 4.02 in the plane of a and b and 4.84 along c, with a mean of 4.29. Well below the gap and above the vibrations, the mean gives a refractive index of 2.072, and the birefringence is 0.196, with the higher index for a field along c.", "Born charges in e, as means over directions: Lu +4.38, V +3.71 (principal values +3.29, +3.29 and +4.56), O −2.02 (principal values −3.85, −1.44 and −0.79).", "Static permittivity, with the ions free and the cell held: 10.8 in the plane of a and b and 18.9 along c, with a mean of 13.5. Of the 9.18 that the ions add to the mean, 4.08 comes from the vibration at 166 cm⁻¹ (kinetic energy 50% O, 37% Lu and 12% V), 3.17 from that at 165 cm⁻¹ (37% Lu, 32% V and 31% O) and 1.02 from that at 747 cm⁻¹ (67% O and 33% V). The polar vibrations' mean frequency, weighted by what each adds and taken over inverse squares, is 183 cm⁻¹.", "Optical vibrations at Γ, without the longitudinal shift, run from 96 to 864 cm⁻¹, and number 33. The lowest one's kinetic energy is 87% Lu, and the highest one's 100% O. With the field that a long polar wave brings, the highest frequency in any direction is 911 cm⁻¹, and that vibration's kinetic energy is 66% O and 34% V."]}, "run_times": {"this_calculation": ["Our DFT code, BLYP DFPT Γ-point phonons, permittivity and Born charges with their ground state (12 atoms, 5×5×5 k-mesh, 5×5×5 k-mesh for the density and further k-points of its own for the field's response): 21 s on 16 vCPUs (AMD EPYC)."]}}